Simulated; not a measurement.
{"title": "First ligand exchange, on chlorinated α-Al₂O₃(0001), with 5.1 terminal Cl and 5.1 bridging OH per nm²: WF₆ binds at O–H and loses F as HF", "sort": "first ligand exchange", "process": "Steps of this sort occur in a precursor's half-cycle of atomic layer deposition. These molecules and this surface are one of many combinations that were calculated for comparison, and need not be a working process.", "equation": "O–H* + WF₆ → O–WF₅* + HF", "notation": "A star marks what is bound to the surface.", "surface": "chlorinated α-Al₂O₃(0001), with 5.1 terminal Cl and 5.1 bridging OH per nm²", "molecules": ["WF₆, tungsten hexafluoride", "HF, hydrogen fluoride"], "series": [{"series": "on several surfaces: WF₆ binds at X–H and loses F as HF", "what_changes": "the surface", "here": "chlorinated α-Al₂O₃(0001), with 5.1 terminal Cl and 5.1 bridging OH per nm²"}], "method": {"slab": "The slab was cut from the bulk crystal, with 4 Al–O₃–Al layers, of which the lowest is held. One HCl was split at each outer Al. Its back has the same ending, which is held too. The cell has r²SCAN+rVV10's own lattice constants. For this record DFT relaxed all but the 49 held atoms of the slab's 168 (Al₅₆H₁₄O₈₄Cl₁₄), in a periodic cell of 12.58 by 12.58 Å at 120° (1.37 nm²) that is 30 Å high. Any DFT that went into making the slab beforehand, as for its lattice constants, was done in our DFT code, another plane-wave PAW code.", "dft": "Plane-wave PAW DFT in VASP 6.6.1, with a cutoff of 500 eV, the Γ point alone, Gaussian smearing of 0.01 eV and a dipole correction. Each gas is one molecule in a box, at the same cutoff. The PAW datasets are VASP's Al, Cl_h, F_GW_new, H_GW, O_GW_new and W_sv_GW, whose projectors are applied in real space on slabs. Structures were converged on r²SCAN+rVV10's own forces, to 0.03 eV/Å unless a doubt says otherwise, by our optimiser, in which a learned potential only chooses the next point. Each energy is then a single point from a fresh start, with its total moment held at a whole number. Where a closed shell on a slab had orbitals that polarise easily, or a narrow gap, a start with opposed moments was tried too, and a triplet if that won, if the gap was narrow or, in r²SCAN+rVV10, if one atom had filled and empty levels close together. A molecule with a small gap was tried at other total moments. Other methods began from r²SCAN+rVV10's moments, and on a slab kept an open shell's total. The lowest state is given, and that search can miss a lower one. The values in HSE06-D3(BJ), rev-vdW-DF2 and RPBE are such single points on r²SCAN+rVV10's structures, and not those methods' own minima or saddles. RPBE has no dispersion term, so can put a state that dispersion binds, as it does a large adsorbed molecule, far too high. Short launches in RPBE start each run, seed its spins, and print the charges of r²SCAN+rVV10's orbitals, which they then hold still. Their energies and forces, of which VASP can warn, aren't used.", "search": "Paths were searched with the potential PET-MAD (PET-MAD-S 1.6, learned from r²SCAN without spin), with D3(BJ) added. From 12 choices of reacting atoms it relaxed 212 poses with the bonds half made, tried to climb from 35 of them to saddles, and drove the bonds from 20 other starts, and found 26 paths, repeats included. The choices were of these sorts: at an OH bonded to three Al, with that group's own hydrogen; at an O atom bonded to three Al, with the proton of a neighbour, an OH bonded to three Al; at an OH bonded to three Al, with that group's own hydrogen, from a start that also touches an O atom bonded to three Al. A second learned potential made 162 further searches for saddles and relaxed 200 poses of the adsorbed gas. 6 of the lowest paths were then tried in DFT. The record gives one that runs downhill from the gas if there is one, and otherwise the lowest, preferring those without side reactions. Each saddle has a negative curvature in DFT, and was followed down on both sides. A lower path, or another reaction altogether, may exist. Any barrier between the gas and the path's start wasn't searched for in DFT.", "zero_point_terms": "They are harmonic, from the vibrations of 12 atoms at and around the reacting bonds, with all the others held. Each is for r²SCAN+rVV10's own states, and needn't suit a method whose value is between others. DFT's are from central differences of 0.03 Å, which soften the turning of an X–H, so that a free H₂'s or HF's reads up to about 200i cm⁻¹. "}, "known_errors": ["This sort of step missed our check against measurements. Against 4 measured apparent activation energies, of silanes with silica's OH and of water with Al–CH₃, with zero-point terms added, r²SCAN+rVV10 was off by 0.27 eV on average (31% of their mean size), and too low in 2. On the same structures the error was 0.26 eV (30%) in HSE06-D3(BJ), 0.28 eV (33%) in rev-vdW-DF2, 0.48 eV (56%) in RPBE. Of 5 differences over 0.3 eV between those cases, r²SCAN+rVV10 had the right sign in 3, and was off by 0.45 eV (55%) on average. One reference was measured in supercritical CO₂, and one is our slope through two measured rates. No barrier of a metal precursor, or on a nitride, was checked. As a rough test of energies, one molecule's ligand exchanges in r²SCAN+rVV10 released this share of a whole cycle's measured heat, which includes the film's condensation: 72% for Al₂O₃. These checks, and any counts of repeated searches, are from calculations in our DFT code, another code. On our DFT code's structures for 81 cases, VASP's barriers and energies differed from that code's by a mean 0.016 eV in r²SCAN+rVV10 (1.4% of their mean size), by 0.009 eV or less in HSE06-D3(BJ) and RPBE (under 1%), and by 0.031 eV in rev-vdW-DF2 (3%). In the 38 quickest of 64 cases that were repeated whole, r²SCAN+rVV10's values differed by a median 0.013 eV (1%). But three of those searches ended with another path or site, and had values up to fourfold, or 1.5 eV, apart.", "In 97 random steps of this kind, searched with one potential, a second search with twice the tries found a path more than 0.1 eV lower, or one with no barrier, in 16, where barriers averaged 0.9 eV. Three slower ones hadn't ended, and neither search can find a mechanism that wasn't among its routes.", "In our DFT code, a finer k-mesh moved barriers and reaction energies by under 0.01 eV on average (under 1%), and by 0.17 eV at most.", "Energies are electronic ones, extrapolated to no smearing, with no zero-point, thermal or entropy terms and no spin–orbit coupling. They hold for this slab and coverage, and the slab's size wasn't varied for this case."], "doubts": ["Some of these results are doubtful; see the notes after them."], "reacting_bonds": {"site_and_mechanism": "at an OH bonded to three Al, with that group's own hydrogen", "bonds_to_form": ["H157–F171", "W169–O145"], "bonds_to_break": ["O145–H157"], "bonds_free_to_break_or_stay": ["W169–F171"]}, "outcome": "Two saddles were found on the path.", "values": [{"quantity": "barrier, with further reactions", "definition": "The energy of saddle 2 less that of intermediate 1. It's the path's largest rise from a minimum to a later saddle. In RPBE, another of the path's saddles or minima gives a larger value, which is the one given. It isn't that of the equation as written, since other bonds have changed too (in intermediate 1, O134–H157 formed).", "eV": {"r²SCAN+rVV10": 3.07, "HSE06-D3(BJ)": 2.99, "rev-vdW-DF2": 2.92, "RPBE": 2.94}, "agreement": "The slab's 3 methods with dispersion span 0.15 eV, or 5% of r²SCAN+rVV10's value.", "zero_point_term_to_add_eV": {"r²SCAN+rVV10": -0.03}}, {"quantity": "saddle's energy from the gas", "definition": "The energy of saddle 2 less that of the reactants apart. It's negative where the saddle lies below the gas's level.", "eV": {"r²SCAN+rVV10": 2.43, "HSE06-D3(BJ)": 2.53, "rev-vdW-DF2": 2.49, "RPBE": 3.79}, "agreement": "The slab's 3 methods with dispersion agree on the sign, and span 0.10 eV, or 4% of r²SCAN+rVV10's value. RPBE, without dispersion, has the same sign as r²SCAN+rVV10.", "zero_point_term_to_add_eV": {"r²SCAN+rVV10": -0.01}}, {"quantity": "reverse barrier, with further reactions", "definition": "The energy of saddle 1 less that of intermediate 1. It's the largest such rise on the way back from the path's end. It isn't that of the equation as written, since other bonds have changed too (in intermediate 1, O134–H157 formed).", "eV": {"r²SCAN+rVV10": 2.5, "HSE06-D3(BJ)": 2.48, "rev-vdW-DF2": 2.43, "RPBE": 2.39}, "agreement": "The slab's 3 methods with dispersion span 0.07 eV, or 3% of r²SCAN+rVV10's value.", "zero_point_term_to_add_eV": {"r²SCAN+rVV10": -0.02}}, {"quantity": "largest rise, with further reactions", "definition": "Each method's own largest rise from one state to a later one, between the reactants and the products, among the states that it calculated. In r²SCAN+rVV10 it's from intermediate 1 to saddle 2. It isn't that of the equation as written, since other bonds have changed too (in intermediate 1, O134–H157 formed).", "eV": {"r²SCAN+rVV10": 3.07, "HSE06-D3(BJ)": 2.99, "rev-vdW-DF2": 2.92, "RPBE": 3.79}, "agreement": "The slab's 3 methods with dispersion span 0.15 eV, or 5% of r²SCAN+rVV10's value.", "zero_point_term_to_add_eV": {"r²SCAN+rVV10": -0.03}}, {"quantity": "adsorption energy", "definition": "The energy of the adsorbed complex less that of the reactants apart. It's negative where the gas binds. The value includes a change of the surface's own, in which Al154–Cl163 parted. Only places near the reacting sites were searched.", "eV": {"r²SCAN+rVV10": -0.55, "HSE06-D3(BJ)": -0.38, "rev-vdW-DF2": -0.31, "RPBE": 0.85}, "agreement": "The slab's 3 methods with dispersion agree on the sign, and span 0.24 eV, or 44% of r²SCAN+rVV10's value. RPBE, without dispersion, has the opposite sign to r²SCAN+rVV10.", "zero_point_term_to_add_eV": {"r²SCAN+rVV10": 0.05}}, {"quantity": "reaction energy", "definition": "The energy of the products apart less that of the reactants apart. It's negative where the step releases energy. The surface after was relaxed from this path's end, and may not be in its lowest form.", "eV": {"r²SCAN+rVV10": 2.0, "HSE06-D3(BJ)": 1.87, "rev-vdW-DF2": 1.89, "RPBE": 2.66}, "agreement": "The slab's 3 methods with dispersion agree on the sign, and span 0.13 eV, or 6% of r²SCAN+rVV10's value. RPBE, without dispersion, has the same sign as r²SCAN+rVV10.", "zero_point_term_to_add_eV": {"r²SCAN+rVV10": -0.11}}, {"quantity": "reaction energy to the lowest product found", "definition": "The same equation's energy, to the lowest product of a separate search over sites and conformers, which a learned potential proposed and DFT relaxed. No path to that product was calculated. This case's series take this value. Its route or site, before it relaxed: at an OH bonded to three Al, with that group's own hydrogen, from a start that also touches an O atom bonded to three Al. In it O128 is bonded to W169, Al123 and Al115; O141 is bonded to Al151, Al122, Al115 and W169; W169 is bonded to F170, F172, F173, O128, F175, F174 and O141. It's the lower of the two in r²SCAN+rVV10, but in RPBE the product of the plain reaction energy lies lower.", "eV": {"r²SCAN+rVV10": 1.32, "HSE06-D3(BJ)": 1.41, "rev-vdW-DF2": 1.46, "RPBE": 3.4}, "agreement": "The slab's 3 methods with dispersion agree on the sign, and span 0.14 eV, or 11% of r²SCAN+rVV10's value. RPBE, without dispersion, has the same sign as r²SCAN+rVV10."}, {"quantity": "reaction energy before anything leaves", "definition": "The energy of the path's end less that of the reactants apart.", "eV": {"r²SCAN+rVV10": 1.51, "HSE06-D3(BJ)": 1.49, "rev-vdW-DF2": 1.51, "RPBE": 2.67}, "agreement": "The slab's 3 methods with dispersion agree on the sign, and span 0.02 eV, or 1% of r²SCAN+rVV10's value. RPBE, without dispersion, has the same sign as r²SCAN+rVV10.", "zero_point_term_to_add_eV": {"r²SCAN+rVV10": -0.03}}, {"quantity": "desorption energy of what leaves", "definition": "The energy of the products apart less that of the path's end. It includes the surface's relaxation afterwards, and no barrier to it was searched for.", "eV": {"r²SCAN+rVV10": 0.49, "HSE06-D3(BJ)": 0.39, "rev-vdW-DF2": 0.39, "RPBE": -0.01}, "agreement": "The slab's 3 methods with dispersion agree on the sign, and span 0.10 eV, or 20% of r²SCAN+rVV10's value.", "zero_point_term_to_add_eV": {"r²SCAN+rVV10": -0.07}}], "rate_constants": {"about": "log₁₀ of rates in s⁻¹ over one saddle at one site, by harmonic transition-state theory. Each takes its method's energies, and r²SCAN+rVV10's quantum vibrations of the atoms that the zero-point terms cover, with those under 50 cm⁻¹ raised to that. The spread is that of the methods with dispersion. It isn't the whole error, since tunnelling, other paths, anharmonic motion and the other atoms' entropy are left out. None is given where a barrier is too low for the theory, or from a molecule that the method binds by under 3kT. They haven't been checked against measurements, and aren't rates of growth or etching.", "tables": [{"of": "From the gas over saddle 2. It's for a free site and an ideal gas at 1 Torr, and holds while adsorbed molecules mostly desorb again. None is given where they would mostly fill the site.", "rates": [{"celsius": 100, "log10_per_second": {"r²SCAN+rVV10": -32.4, "HSE06-D3(BJ)": -33.9, "rev-vdW-DF2": -33.3, "RPBE": -50.9}, "spread_in_decades": 1.5}, {"celsius": 200, "log10_per_second": {"r²SCAN+rVV10": -25.4, "HSE06-D3(BJ)": -26.6, "rev-vdW-DF2": -26.1, "RPBE": -40.0}, "spread_in_decades": 1.2}, {"celsius": 300, "log10_per_second": {"r²SCAN+rVV10": -20.8, "HSE06-D3(BJ)": -21.8, "rev-vdW-DF2": -21.4, "RPBE": -32.8}, "spread_in_decades": 1.0}, {"celsius": 400, "log10_per_second": {"r²SCAN+rVV10": -17.5, "HSE06-D3(BJ)": -18.4, "rev-vdW-DF2": -18.1, "RPBE": -27.8}, "spread_in_decades": 0.9}]}]}, "notes": ["Where two minima follow each other on the path, the saddle between them wasn't located. They can differ in conformation or in bonding.", "HSE06-D3(BJ)'s exact exchange is on VASP's coarser grid (PRECFOCK = Fast). "], "states": {"about": "All of these are r²SCAN+rVV10's, unless a key names another method. An atom's number is its place in the cell, and a bonded neighbour is any atom within about 1.3 times the sum of the covalent radii, which at a saddle can be a mere contact. Energies count from the surface before the step, with any arriving gas far away. An imaginary wavenumber is from DFT's curvature along a direction that the optimiser's model gave, so its size is roughly a lower limit. Stiff vibrations are the harmonic ones above 1300 cm⁻¹, of the atoms around the reacting bonds alone. A slab's gap and edges are those of the whole thin slab at its k-points, surface states and underside included, so they aren't the material's own. Where a molecule has no bound empty level, its LUMO is a state of its box. The dipole is the whole cell's, and is positive where its positive end is on top. Bader's charges are from VASP's smooth valence density, in basins that critic2 found, and in tests lay up to 0.23 e from those of our DFT code (about 6% of Si's, and 10% of H's). ", "in_order": [{"state": "the surface before the step", "is": "a minimum", "lengths_Å": {"O145–H157": 0.97}, "stiff_vibrations_per_cm": [3603], "bonded_neighbours_Å": {"O145": "H157 0.97, Al152 1.84, Al120 1.92, Al116 2.11", "H157": "O145 0.97"}, "bader_charges_e": {"O145": -1.54, "H157": 0.67}, "gap_eV": {"r²SCAN+rVV10": 5.96, "HSE06-D3(BJ)": 6.88}, "band_edges_from_the_vacuum_eV": {"r²SCAN+rVV10": {"highest_filled": -8.76, "lowest_empty": -2.81}, "HSE06-D3(BJ)": {"highest_filled": -9.46, "lowest_empty": -2.58}}, "dipole_e_Å": -0.01}, {"state": "the arriving gas", "is": "a molecule of WF₆", "lengths_Å": {"W169–F171": 1.84}, "bonded_neighbours_Å": {"W169": "F170 1.84, F171 1.84, F174 1.84, F173 1.84, F172 1.84, F175 1.84", "F171": "W169 1.84"}, "bader_charges_e": {"W169": 3.44, "F171": -0.57}, "homo_lumo_gap_eV": {"r²SCAN+rVV10": 5.91, "HSE06-D3(BJ)": 7.31}}, {"state": "the adsorbed complex", "is": "a minimum off the path, the lowest that was found with the gas whole, which may lie at another site", "energy_eV": -0.55, "lengths_Å": {"W169–F171": 1.85, "W169–Cl163": 2.23, "F172–Al154": 1.8}, "stiff_vibrations_per_cm": [3590], "bonded_neighbours_Å": {"Al154": "O137 1.75, O129 1.75, O147 1.91, F172 1.80, F174 1.89", "Cl163": "W169 2.23", "W169": "F175 1.83, F170 1.83, F173 1.84, F171 1.85, F174 2.15, F172 2.15, Cl163 2.23", "F171": "W169 1.85", "F172": "Al154 1.80, W169 2.15"}, "bader_charges_e": {"Al154": 2.51, "Cl163": -0.35, "W169": 3.23, "F171": -0.58, "F172": -0.79, "sum over the atoms from the gas": -0.55}, "gap_eV": {"r²SCAN+rVV10": 2.4, "HSE06-D3(BJ)": 3.34}, "dipole_e_Å": 0.38, "other_bonds_since_the_reactants": "Al154–F172, Al154–F174 and Cl163–W169 formed, and Al154–Cl163 parted"}, {"state": "the path's start", "is": "a minimum", "energy_eV": 1.49, "lengths_Å": {"H157–F171": 2.93, "W169–O145": 2.16, "O145–H157": 1.0, "W169–F171": 2.03}, "other_bonds_since_the_reactants": "Al148–F171 formed, and Al116–O145 and Al120–O145 parted"}, {"state": "saddle 1", "is": "a saddle", "energy_eV": 1.85, "lengths_Å": {"H157–F171": 2.43, "W169–O145": 1.91, "O145–H157": 1.03, "W169–F171": 2.39}, "angles_deg": {"O145–H157–F171": 79, "W169–F171–H157": 65, "H157–O145–W169": 121, "F171–W169–O145": 69}, "stiff_vibrations_per_cm": [2531], "bonded_neighbours_Å": {"O145": "H157 1.03, Al152 1.90, W169 1.91", "H157": "O145 1.03", "W169": "F174 1.82, F170 1.83, F173 1.84, F175 1.84, F172 1.98, F171 2.39, O145 1.91", "F171": "Al148 2.05, Al120 2.29, W169 2.39"}, "bader_charges_e": {"O145": -1.28, "H157": 0.69, "W169": 3.34, "F171": -0.86}, "gap_eV": {"r²SCAN+rVV10": 2.32, "HSE06-D3(BJ)": 3.25}, "dipole_e_Å": 0.16, "other_bonds_since_the_reactants": "Al120–F171, Al148–F171 and Al152–F172 formed, and Al116–O145 and Al120–O145 parted"}, {"state": "intermediate 1", "is": "a minimum", "energy_eV": -0.65, "lengths_Å": {"H157–F171": 2.34, "W169–O145": 1.78, "O145–H157": 1.61, "W169–F171": 3.44}, "stiff_vibrations_per_cm": [2984], "bonded_neighbours_Å": {"O145": "W169 1.78, Al152 2.01", "H157": "O134 1.00", "W169": "O145 1.78, F170 1.81, F175 1.81, F174 1.84, F173 1.94, F172 2.00", "F171": "Al120 1.87, Al116 1.98, Al152 2.16"}, "bader_charges_e": {"O145": -1.08, "H157": 0.69, "W169": 3.31, "F171": -0.9}, "gap_eV": {"r²SCAN+rVV10": 2.1, "HSE06-D3(BJ)": 3.11}, "dipole_e_Å": 0.34, "other_bonds_since_the_reactants": "Al116–F171, Al120–F171, O134–H157, Al148–F173, Al152–F171 and Al152–F172 formed, and Al116–O145 and Al120–O145 parted"}, {"state": "intermediate 2", "is": "a minimum", "energy_eV": 2.06, "lengths_Å": {"H157–F171": 1.07, "W169–O145": 1.93, "O145–H157": 1.25, "W169–F171": 3.18}, "other_bonds_since_the_reactants": "Al148–F171 formed, and Al116–O145 and Al120–O145 parted"}, {"state": "saddle 2", "is": "a saddle", "energy_eV": 2.43, "lengths_Å": {"H157–F171": 0.97, "W169–O145": 1.92, "O145–H157": 1.61, "W169–F171": 2.8}, "angles_deg": {"O145–H157–F171": 134, "W169–F171–H157": 67, "H157–O145–W169": 94, "F171–W169–O145": 57}, "stiff_vibrations_per_cm": [3119], "bonded_neighbours_Å": {"O145": "Al152 1.75, W169 1.92", "H157": "F171 0.97", "W169": "F170 1.83, F175 1.84, F173 1.84, F174 1.86, F172 1.88, O145 1.92", "F171": "H157 0.97, Al148 2.21"}, "bader_charges_e": {"O145": -1.32, "H157": 0.77, "W169": 3.33, "F171": -0.82}, "gap_eV": {"r²SCAN+rVV10": 2.84, "HSE06-D3(BJ)": 3.78}, "dipole_e_Å": -0.1, "other_bonds_since_the_reactants": "Al148–F171 formed, and Al116–O145 and Al120–O145 parted"}, {"state": "the path's end", "is": "a minimum", "energy_eV": 1.51, "lengths_Å": {"H157–F171": 0.94, "W169–O145": 1.84, "O145–H157": 4.16, "W169–F171": 4.5}, "stiff_vibrations_per_cm": [3608], "bonded_neighbours_Å": {"O145": "Al152 1.75, W169 1.84", "H157": "F171 0.94", "W169": "F172 1.83, F173 1.84, F170 1.85, F174 1.86, F175 1.90, O145 1.84", "F171": "H157 0.94"}, "bader_charges_e": {"O145": -1.26, "H157": 0.8, "W169": 3.37, "F171": -0.81}, "gap_eV": {"r²SCAN+rVV10": 3.03, "HSE06-D3(BJ)": 3.98}, "dipole_e_Å": -0.07, "other_bonds_since_the_reactants": "Al116–O145 and Al120–O145 parted"}, {"state": "the surface after the step", "is": "a minimum", "lengths_Å": {"W169–O145": 1.85}, "bonded_neighbours_Å": {"O145": "Al152 1.75, W169 1.85", "W169": "F173 1.84, F172 1.84, F170 1.85, F175 1.86, F174 1.86, O145 1.85"}, "bader_charges_e": {"O145": -1.29, "W169": 3.37}, "gap_eV": {"r²SCAN+rVV10": 3.31, "HSE06-D3(BJ)": 4.26}, "band_edges_from_the_vacuum_eV": {"r²SCAN+rVV10": {"highest_filled": -8.77, "lowest_empty": -5.46}, "HSE06-D3(BJ)": {"highest_filled": -9.46, "lowest_empty": -5.19}}, "dipole_e_Å": -0.16, "other_bonds_since_the_reactants": "Al116–O145 and Al120–O145 parted"}, {"state": "the leaving gas", "is": "a molecule of HF", "lengths_Å": {"H157–F171": 0.92}, "stiff_vibrations_per_cm": [4047], "bonded_neighbours_Å": {"H157": "F171 0.92", "F171": "H157 0.92"}, "bader_charges_e": {"H157": 0.76, "F171": -0.76}, "homo_lumo_gap_eV": {"r²SCAN+rVV10": 9.72, "HSE06-D3(BJ)": 10.73}}]}, "structures": {"about": "Positions in Å of the reacting groups and the atoms that hold them, with the vacuum along +z. The slab is periodic in its plane, so two bonded atoms may be printed a cell apart. The minima and saddles are r²SCAN+rVV10's.", "the path's start": "Al120 -0.82 4.45 14.25; O145 -1.16 6.77 16.61; Al148 -3.33 4.23 16.07; Al152 0.39 7.54 16.17; H157 -1.92 7.34 16.30; W169 -1.52 6.08 18.62; F170 -1.52 7.91 18.79; F171 -1.95 4.59 17.30; F172 0.15 5.47 18.14; F173 -3.27 6.47 18.08; F174 -2.36 4.82 19.65; F175 -0.68 6.32 20.24", "saddle 1": "Al120 -0.83 4.47 14.34; O145 -1.21 7.69 17.18; Al148 -3.28 4.28 15.92; Al152 0.47 7.59 16.31; H157 -1.99 7.85 16.52; W169 -1.28 6.27 18.46; F170 -1.87 7.48 19.69; F171 -1.63 5.46 16.24; F172 0.41 6.04 17.45; F173 -3.09 6.18 18.18; F174 -1.37 4.46 18.61; F175 -0.01 6.12 19.79", "saddle 2": "Al120 -0.79 4.46 14.29; O145 -0.77 6.41 16.85; Al148 -3.44 4.24 16.01; Al152 0.41 7.52 16.18; H157 -2.36 6.44 17.04; W169 -0.44 5.60 18.56; F170 0.68 5.82 19.99; F171 -3.01 5.85 17.45; F172 1.24 5.26 17.81; F173 -1.24 7.17 19.13; F174 -0.91 4.03 17.69; F175 -1.58 4.82 19.77", "the path's end": "Al120 -0.81 4.47 14.27; O145 -0.82 6.47 16.83; Al148 -3.48 4.17 15.90; Al152 0.42 7.53 16.18; H157 -4.81 6.54 18.03; W169 -1.32 6.02 18.54; F170 -2.01 5.43 20.16; F171 -5.70 6.75 17.79; F172 0.38 5.73 19.14; F173 -1.27 7.74 19.19; F174 -1.46 4.27 17.96; F175 -3.12 6.36 18.04"}, "notes_on_the_results": {"doubts": ["The path's start lies 2.04 eV above the adsorbed complex. No path up to it was converged, so a higher saddle may lie there. Or a much easier way may start from that complex.", "Intermediate 2 lies 2.71 eV above intermediate 1. No path up to it was converged, so a higher saddle may lie there.", "By intermediate 1, O134–H157 formed too. The equation doesn't show that, and the energies include it."]}, "run_times": ["search for the step's paths with the learned potential PET-MAD and D3(BJ) (175 atoms): 9,385 s on 16 vCPUs (Intel Xeon).", "first guesses at the step's saddles with the learned potential PET-MAD and D3(BJ) (175 atoms): 854 s on 16 vCPUs (AMD EPYC).", "searches for saddles and their ends with a learned potential, and not DFT, 3 runs (175 atoms): 52 to 770 s each on one shared H100.", "turning groups about their bonds, with no energies: 4 s on 4 vCPUs (AMD EPYC).", "relaxations with a learned potential, and not DFT, 2 runs (173 to 175 atoms): 42 to 71 s each on one shared H100.", "checks of the proposed structures with the learned potential PET-MAD and D3(BJ), 2 runs (175 atoms): 53 to 573 s each on 8 vCPUs (Intel Xeon).", "r²SCAN+rVV10 relaxation in VASP, with the learned potential PET-MAD choosing the steps, 9 runs (168 to 175 atoms): 605 to 1,314 s each on 32 vCPUs (AMD EPYC, Intel Xeon).", "r²SCAN+rVV10 single point in VASP, after a rough start in RPBE, 15 runs (168 to 175 atoms): 303 to 757 s each on 32 vCPUs (AMD EPYC, Intel Xeon).", "r²SCAN+rVV10 relaxation of a molecule in VASP, with the learned potential PET-MAD choosing the steps, 2 runs (2 to 7 atoms): 84 to 1,359 s each on 8 vCPUs (AMD EPYC).", "r²SCAN+rVV10 single point of a molecule in VASP, after a rough start in RPBE, 2 runs (2 to 7 atoms): 88 to 162 s each on 8 vCPUs (AMD EPYC).", "r²SCAN+rVV10 search for saddles and their ends in VASP, with the learned potential PET-MAD choosing the steps (175 atoms): 63,728 s on 32 vCPUs (AMD EPYC).", "search for the lowest product with the learned potential PET-MAD and D3(BJ) (175 atoms): 1,008 s on 16 vCPUs (AMD EPYC).", "relaxations with the learned potential PET-MAD and D3(BJ) (173 atoms): 262 s on 16 vCPUs (Intel Xeon).", "rev-vdW-DF2 single point in VASP, after a rough start in RPBE, 8 runs (168 to 175 atoms): 407 to 1,058 s each on 16 vCPUs (AMD EPYC, Intel Xeon).", "RPBE single point in VASP, after a rough start in RPBE, 8 runs (168 to 175 atoms): 262 to 557 s each on 16 vCPUs (AMD EPYC, Intel Xeon).", "HSE06-D3(BJ) single point in VASP, after a rough start in RPBE, 8 runs (168 to 175 atoms): 745 to 1,574 s each on 32 vCPUs (AMD EPYC, Intel Xeon).", "rev-vdW-DF2 single point of a molecule in VASP, after a rough start in RPBE, 2 runs (2 to 7 atoms): 32 to 128 s each on 8 vCPUs (AMD EPYC).", "RPBE single point of a molecule in VASP, after a rough start in RPBE, 2 runs (2 to 7 atoms): 16 to 72 s each on 8 vCPUs (AMD EPYC).", "HSE06-D3(BJ) single point of a molecule in VASP, after a rough start in RPBE, 2 runs (2 to 7 atoms): 16 to 55 s each on 8 vCPUs (AMD EPYC, Intel Xeon).", "r²SCAN+rVV10 force constants by finite differences in VASP, 7 runs (168 to 175 atoms): 4,576 to 15,541 s each on 32 vCPUs (AMD EPYC, Intel Xeon).", "r²SCAN+rVV10 force constants by finite differences in VASP, 2 runs (2 to 7 atoms): 254 to 1,571 s each on 8 vCPUs (AMD EPYC)."]}